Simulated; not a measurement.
{"material": "amorphous Ge₄₉Se₅₁", "family": "selector and phase-change alloys", "design": {"base": "Ge", "second": "Se", "second_percent": 51, "third": null, "third_percent": 0, "fourth": null, "fourth_percent": 0}, "nominal_atomic_percent": {"Ge": 49.0, "Se": 51.0}, "method": "One cell of this glass, which learned potentials quenched from the melt and DFT then relaxed. One cell's values scatter about the glass's. The melts were cooled under a load, which was chosen to bring six trial glasses near their measured densities. So fast a quench leaves more disorder than a real glass has, and the composition may really crystallise or unmix. VASP then calculated the cells in r²SCAN+rVV10 at one k-point, without spin. A cell counts as relaxed if no force is over 0.15 eV/Å. A learned potential proposes how the ions follow a strain or a field, and directions in which it slides are pinned. That can leave one cell's modulus a fifth too high. The moduli are Voigt's averages, an upper bound. Neighbours are counted within 0.4 Å of the sum of their covalent radii but not across four-membered rings, and their means are over the atoms. The mean bond length averages each kind of bond's median. The formation energy is from the elements' crystals and molecules, whose runs had their own cutoff and k-meshes, with no correction. The electrons' responses are plain r²SCAN's. The spectrum is of independent electrons on a finer mesh, with the empty bands raised by HSE06's shift. Tauc's line is fitted where α is 100,000 to 400,000 per cm. The index is at 1550 nm, from that spectrum alone. The index leaves out the defects' absorption, below the Tauc gap or under 0.25 eV in r²SCAN. A nearly gapless cell's index can be a fifth from the others'.", "check_against_measurements": {"summary": "Against measurements on chalcogenide films and glasses, this method's mean error, and its root-mean-square error in a change, were: density 3% low and 4% (32 cases, and 1 with no value); Young's modulus 14% low and 20% (32 cases); index 7% high and 11% (18 cases); dielectric constant κ 4% high and 24% (8 cases, and 2 with no value); Tauc gap 22% low and 29% (27 cases). Over amorphous materials of all sorts, they were 1% high and 2% for 50 bond lengths, and 1% high and 13% for 53 coordination numbers. Between like materials the Tauc gap did no better than predicting no change. There were too few cases to judge dielectric constant κ. No formation energy or thermal conductivity was compared.", "properties": {"density": {"bar": "met", "least_change_taken_as_resolved": "10%"}, "Young's modulus": {"bar": "missed, with an error in a change of 20%, against a bar of 13% and 44% for predicting no change", "least_change_taken_as_resolved": "22%"}, "refractive index": {"bar": "missed, with an error in a change of 11%, against a bar of 3.5% and 22% for predicting no change", "least_change_taken_as_resolved": "13%"}, "mean bond length": {"bar": "missed, with an error in a change of 2.7% among films, against a bar of 2% and 22% for predicting no change", "least_change_taken_as_resolved": "4%"}, "mean coordination number": {"bar": "missed, with an error in a change of 13% (15% among films), against a bar of 10% and 69% for predicting no change", "least_change_taken_as_resolved": "17%"}}, "failed": {"Tauc gap, between like materials": "an error in a change of 29%, against a bar of 9% and 24% for predicting no change"}}, "atoms_in_the_cell": {"Ge": 49, "Se": 51}, "density_g_per_cm3": 4.785, "youngs_modulus_gpa": 29.883, "mean_coordination": 3.06, "mean_bond_length_angstrom": 2.489, "formation_energy_ev_per_atom": -0.125, "bulk_modulus_gpa": 20.762, "shear_modulus_gpa": 11.857, "failures": [], "structure_from_the_learned_potential": {"cubic_cell_side_angstrom": 13.787, "positions_angstrom": {"Ge": [[12.554, 1.025, 10.351], [13.413, 13.682, 3.789], [5.338, 1.798, 8.376], [5.411, 9.075, 3.446], [10.172, 6.344, 5.38], [12.678, 10.562, 2.437], [8.12, 1.098, 5.721], [1.988, 10.874, 12.908], [8.401, 8.024, 10.395], [2.01, 10.975, 3.728], [13.463, 7.751, 8.392], [7.622, 7.669, 0.577], [6.634, 12.273, 4.063], [9.096, 13.664, 10.719], [2.61, 7.268, 9.771], [8.099, 9.314, 12.468], [4.221, 11.719, 0.857], [12.92, 10.899, 5.814], [10.522, 9.011, 8.256], [10.961, 3.948, 11.79], [5.208, 1.391, 2.193], [8.546, 12.845, 7.172], [3.188, 5.245, 2.088], [11.479, 3.353, 7.741], [12.122, 10.751, 9.116], [1.812, 4.357, 6.831], [3.802, 12.928, 10.388], [13.049, 3.971, 4.45], [5.673, 5.857, 1.484], [3.25, 9.357, 11.215], [4.18, 6.763, 5.562], [3.113, 2.286, 12.2], [2.107, 3.007, 2.3], [12.02, 11.146, 11.578], [6.399, 0.611, 0.082], [0.147, 0.244, 8.284], [11.774, 8.776, 0.677], [8.216, 1.558, 12.464], [9.6, 3.135, 5.958], [13.579, 4.353, 9.608], [6.957, 9.305, 6.492], [4.54, 6.126, 10.911], [7.225, 11.531, 11.631], [6.616, 6.475, 9.64], [9.117, 4.491, 1.047], [4.623, 3.347, 4.599], [13.539, 5.158, 0.92], [7.222, 3.79, 11.707], [10.406, 5.866, 2.873]], "Se": [[10.254, 10.403, 13.137], [5.531, 7.675, 7.931], [5.037, 10.855, 10.298], [3.035, 1.35, 0.8], [10.264, 8.708, 5.891], [3.58, 13.784, 8.252], [4.282, 4.411, 6.858], [11.739, 12.732, 7.956], [12.207, 5.501, 6.38], [1.922, 7.031, 7.459], [0.184, 9.246, 4.023], [12.945, 1.801, 6.599], [11.826, 5.843, 13.291], [13.592, 2.857, 1.586], [7.476, 10.234, 3.243], [10.715, 3.125, 3.809], [8.146, 0.211, 3.441], [10.08, 2.431, 13.768], [4.701, 7.896, 12.501], [3.988, 9.375, 1.605], [2.24, 6.283, 3.965], [4.273, 9.532, 5.431], [7.257, 0.05, 9.03], [12.149, 13.404, 12.322], [10.35, 1.843, 9.764], [9.656, 8.112, 2.028], [13.661, 9.686, 12.48], [6.321, 11.939, 6.416], [2.412, 2.111, 4.46], [5.115, 0.816, 11.669], [8.442, 5.734, 12.733], [6.999, 3.824, 1.991], [6.776, 12.023, 0.27], [10.49, 7.089, 9.662], [0.595, 12.21, 1.811], [4.485, 12.86, 3.135], [11.432, 12.025, 3.954], [0.549, 10.073, 8.696], [5.706, 1.421, 5.865], [4.908, 4.23, 12.474], [0.425, 6.685, 10.659], [1.71, 12.834, 11.439], [1.906, 3.373, 9.113], [1.031, 12.552, 5.557], [8.288, 5.147, 6.19], [6.168, 6.827, 3.77], [7.571, 4.282, 9.388], [8.335, 9.933, 8.83], [13.297, 2.996, 11.71], [12.817, 6.237, 2.965], [1.839, 5.98, 0.194]]}}, "structure_relaxed_by_dft": {"cubic_cell_side_angstrom": 13.808, "positions_angstrom": {"Ge": [[12.583, 0.918, 10.264], [13.21, 13.575, 3.721], [5.327, 1.921, 8.432], [5.229, 9.139, 3.484], [10.176, 6.26, 5.315], [12.607, 10.48, 2.377], [8.235, 1.043, 5.852], [2.074, 10.953, 12.802], [8.422, 8.054, 10.4], [2.082, 10.821, 3.827], [13.593, 7.937, 8.526], [7.521, 7.811, 0.601], [6.754, 12.249, 4.181], [9.021, 13.74, 10.877], [2.67, 7.415, 9.625], [8.074, 9.396, 12.466], [3.11, 11.549, 1.593], [13.019, 10.799, 5.888], [11.009, 8.699, 8.273], [11.01, 3.87, 11.639], [5.05, 1.295, 2.216], [8.573, 12.903, 7.425], [3.209, 4.99, 2.087], [11.487, 3.54, 7.891], [12.115, 10.804, 9.154], [1.83, 4.269, 5.896], [3.779, 13.14, 10.369], [12.983, 3.902, 4.414], [5.639, 5.953, 1.592], [3.308, 9.507, 11.081], [4.084, 6.838, 5.798], [2.919, 2.792, 12.049], [2.068, 2.769, 2.27], [11.988, 11.24, 11.651], [6.128, 0.622, 0.007], [0.19, 0.14, 8.253], [11.747, 8.715, 0.64], [8.099, 1.613, 12.587], [9.705, 3.071, 6.086], [0.394, 4.32, 9.44], [7.501, 9.252, 6.586], [4.529, 6.175, 10.844], [7.169, 11.647, 11.654], [6.636, 6.501, 9.624], [9.113, 4.498, 1.051], [4.888, 3.315, 4.559], [13.541, 5.015, 0.837], [7.216, 3.874, 11.816], [10.365, 5.832, 2.814]], "Se": [[10.238, 10.458, 13.197], [5.717, 7.771, 7.824], [5.022, 11.067, 10.125], [2.888, 0.951, 1.032], [10.409, 8.605, 5.861], [3.588, 0.094, 8.189], [4.301, 4.502, 6.729], [11.865, 12.628, 7.639], [12.243, 5.53, 6.271], [1.822, 7.22, 7.334], [0.362, 9.147, 3.734], [13.167, 2.005, 6.835], [11.917, 5.714, 13.132], [13.562, 2.732, 1.537], [7.393, 10.183, 3.242], [10.688, 3.077, 3.843], [8.349, 0.1, 3.607], [10.057, 2.466, 0.036], [4.726, 8.027, 12.379], [4.054, 9.201, 1.487], [2.19, 6.029, 4.035], [3.836, 9.847, 5.279], [7.191, 0.175, 9.168], [12.098, 13.51, 12.333], [10.388, 1.622, 9.588], [9.639, 8.076, 2.023], [13.692, 9.839, 12.574], [6.481, 11.758, 6.524], [2.494, 2.151, 4.592], [4.931, 1.151, 11.575], [8.487, 5.826, 12.869], [7.074, 3.923, 2.111], [6.184, 12.071, 0.041], [10.499, 6.983, 9.855], [0.034, 12.386, 1.597], [4.616, 12.915, 3.363], [11.402, 11.774, 4.118], [0.591, 10.206, 8.918], [5.825, 1.419, 5.947], [4.973, 4.446, 12.603], [0.554, 6.745, 10.655], [1.69, 12.945, 11.439], [2.722, 3.578, 9.721], [1.108, 12.441, 5.395], [8.305, 5.092, 6.173], [6.018, 6.913, 3.962], [7.635, 4.3, 9.502], [8.635, 9.884, 8.815], [13.34, 2.928, 11.507], [12.77, 6.149, 2.859], [1.84, 5.916, 0.28]]}}, "run_times": ["melt and quench on a learned NEP in LAMMPS, and an anneal on PET-MAD-S 1.6, 6 runs (100 atoms): 728 to 749 s each on 4 vCPUs (Intel Xeon).", "r²SCAN+rVV10 relaxation in VASP, 6 runs (100 atoms): 637 to 1,868 s each on 16 vCPUs (AMD EPYC, Intel Xeon).", "r²SCAN response to a field in VASP, 3 runs (100 atoms): 1,366 to 2,094 s each on 16 vCPUs (AMD EPYC, Intel Xeon).", "r²SCAN+rVV10 force constants in VASP, 3 runs (100 atoms): 502 to 652 s each on 16 vCPUs (AMD EPYC).", "r²SCAN+rVV10 elastic constants in VASP, 6 runs (100 atoms): 637 to 1,465 s each on 16 vCPUs (AMD EPYC, Intel Xeon).", "HSE06 levels in VASP, 4 runs (100 atoms): 91 to 178 s each on 16 vCPUs (AMD EPYC, Intel Xeon).", "r²SCAN optical spectrum in VASP, 4 runs (100 atoms): 402 to 771 s each on 16 vCPUs (AMD EPYC, Intel Xeon).", "r²SCAN response to a field in VASP, with no result: 102 s on 16 vCPUs (Intel Xeon)."]}